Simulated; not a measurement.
{"formula": "GeAs", "space_group": "I4mm", "property": "Bader charges", "method": {"name": "r²SCAN, with Bader's analysis of the density", "program": "our DFT code", "known_error": "In our tests on over 100 crystals, our DFT code's and VASP's mean charges of an element differed by 0.01 e in the median, and by about 0.3 e at most, in perchlorates, where our DFT code's match a calculation with all the electrons."}, "notes": ["A Bader charge is not an oxidation state: in a salt it's usually smaller, and in an alloy it also counts how the atoms share the space.", "Our own script averages the atoms' charges, and gives any maximum of the density on a bond between two like atoms of a non-metal or metalloid to those atoms.", "Electrons between the atoms, as in an electride, count as an atom's unless the density has a maximum there.", "The remaining notes are on the crystal's structure and ground state.", "A real form can lie above another if it is made at high pressure or temperature. DFT can also misrank two forms, as r²SCAN puts rutile above anatase, and hcp Co above bcc."], "structure": {"cell": {"a": 3.696, "c": 5.972}, "sites": [["Ge", "2a", 0, 0, 0], ["As", "2a", 0, 0, 0.4172]], "relaxed_in": "r²SCAN", "starting_structure": "a calculated one from the Materials Project"}, "values": {"mean_charges_e": {"Ge": 0.41, "As": -0.41}, "mean_basin_volumes_Å3": {"Ge": 18.0, "As": 22.7}}, "ground_state": {"method": "r²SCAN", "program": "our DFT code", "energy_above_hull_meV_per_atom": 149, "magnetic_order": "none"}, "notes_on_the_results": {"notes": ["The remaining notes are on the crystal's structure and ground state.", "The crystal lies 149 meV per atom above another structure of this formula, one from the Materials Project in space group C2/m, whose strongest bonds, judged by their lengths, form layers."]}, "run_times": {"this_property": ["Our DFT code, r²SCAN single point with Bader charges (2 atoms, 5,488 k-points): 14 s on 4 vCPUs (AMD EPYC)."]}}